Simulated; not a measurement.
{"material": "amorphous Ti₀.₆Ga₀.₄O₁.₃₁N₀.₃₃ on 4H-SiC", "family": "amorphous insulators on GaN and silicon carbide", "design": {"channel": "4H-SiC", "host": "Ti", "guest": "Ga", "share": 0.4, "nitrogen": 0.2}, "what": "one periodic stack of amorphous Ti₀.₆Ga₀.₄O₁.₃₁N₀.₃₃ and 4H-SiC(0001), with two interfaces", "formula": "Ga16Ti24C120H24N16O60Si120", "method": "Quenched from the melt with the learned potential PET-MAD, and partly relaxed in r²SCAN with the channel's inner planes held. The barriers use this stack's line-up, HSE06 edges for the channel, and dielectric-dependent PBE0 edges for the vibrating glass. The channel is two mirrored halves, whose backs are capped with hydrogen and face each other across a gap.", "check_against_measurements": {"summary": "Barriers for holes were compared with 18 photoemission values from three groups, mostly of simple oxides on GaN. A change of insulator within one group's values was 0.63 eV off, against 1.03 eV for predicting no change, but among the metal oxides alone it was hardly better than predicting no change. Barriers for electrons failed the same check (1.6 eV off, no better than no change), and oxynitrides, the interface's own dipole and the other properties are unchecked.", "properties": {"barrier for holes": {"bar": "missed, with an error in a change of 0.63 eV, where 0.5 was allowed and predicting no change gives 1.03", "least_change_taken_as_resolved": "0.65 eV"}}, "failed": {"barrier for electrons": "an error in a change of 1.63 eV, against a bar of 0.50 and 1.60 for predicting no change"}}, "known_limit": "Against 12 measured cases on GaN and SiC, ten of this method's conduction edges were within about 0.8 eV, as often high as low. MgO's was about 3 eV too low, and that of an oxide of Al and Ti 1.5 eV too high. So a change in the barrier for electrons between insulators was no better than predicting none.", "caveats": ["By our own rule, a cell is partly crystallised if its cations' strongest Bragg peak is over half a perfect crystal's. Glassy ones have 0.15 to 0.4 of it, and some lie between.", "The hybrid's gaps of these glasses can miss those of real films by about 2 eV either way. Silica's is 9.9 eV against a measured 8.9 (Afanas'ev and Stesmans, 2000), and MgO's barriers on GaN are 2.3 eV for holes and 0.1 for electrons, against a measured 1.2 and 2.8 (Supardan and colleagues, 2019)."], "quench_ps": 14.4, "partly_crystallised": false, "strongest_bragg_peak_of_the_cations": 0.291, "barriers_ev": {"electrons": -0.527, "holes": 1.435}, "r2scan_gap_at_one_k_point_ev": 1.221, "largest_force_left_ev_angstrom": 0.122, "structure_from_learned_potential": {"lattice_angstrom": [[9.228, 5.328, 0.0], [-9.228, 5.328, 0.0], [0.0, 0.0, 45.037]], "sites_fractional": [["Si", 0.0049, 0.4985, 0.6099], ["Si", 0.1654, 0.8281, 0.6095], ["Si", 0.0042, 0.9984, 0.6073], ["Si", 0.1694, 0.3318, 0.6083], ["Si", 0.3334, 0.6651, 0.6091], ["Si", 0.3377, 0.1683, 0.6083], ["Si", 0.5082, 0.5039, 0.608], ["Si", 0.6661, 0.8344, 0.6079], ["Si", 0.5019, 0.9952, 0.6084], ["Si", 0.6684, 0.3329, 0.6084], ["Si", 0.8369, 0.6687, 0.6083], ["Si", 0.8345, 0.1698, 0.6077], ["C", 0.1678, 0.6649, 0.5949], ["C", 0.3333, 0.9975, 0.5958], ["C", 0.1699, 0.1659, 0.5941], ["C", 0.3364, 0.5003, 0.5951], ["C", 0.4992, 0.8301, 0.5941], ["C", 0.5026, 0.3341, 0.5939], ["C", 0.672, 0.6705, 0.5941], ["C", 0.8356, 0.0008, 0.5953], ["C", 0.6661, 0.1649, 0.5939], ["C", 0.8374, 0.5005, 0.596], ["C", 0.0029, 0.8319, 0.594], ["C", 0.0036, 0.3341, 0.5943], ["Si", 0.1667, 0.6662, 0.5529], ["Si", 0.333, 0.9994, 0.5531], ["Si", 0.1675, 0.1668, 0.5524], ["Si", 0.3336, 0.5001, 0.553], ["Si", 0.4995, 0.8325, 0.5524], ["Si", 0.5002, 0.3332, 0.5525], ["Si", 0.6675, 0.6673, 0.5524], ["Si", 0.8336, 0.0002, 0.5528], ["Si", 0.6662, 0.1663, 0.5525], ["Si", 0.8342, 0.5, 0.5532], ["Si", 0.0007, 0.8329, 0.5524], ["Si", 0.0008, 0.334, 0.5526], ["C", 0.1667, 0.5, 0.5387], ["C", 0.3333, 0.8333, 0.5387], ["C", 0.1667, 1.0, 0.5387], ["C", 0.3333, 0.3333, 0.5387], ["C", 0.5, 0.6667, 0.5387], ["C", 0.5, 0.1667, 0.5387], ["C", 0.6667, 0.5, 0.5387], ["C", 0.8333, 0.8333, 0.5387], ["C", 0.6667, 1.0, 0.5387], ["C", 0.8333, 0.3333, 0.5387], ["C", 0.0, 0.6667, 0.5387], ["C", 0.0, 0.1667, 0.5387], ["Si", 0.1667, 0.5, 0.4967], ["Si", 0.3333, 0.8333, 0.4967], ["Si", 0.1667, 1.0, 0.4967], ["Si", 0.3333, 0.3333, 0.4967], ["Si", 0.5, 0.6667, 0.4967], ["Si", 0.5, 0.1667, 0.4967], ["Si", 0.6667, 0.5, 0.4967], ["Si", 0.8333, 0.8333, 0.4967], ["Si", 0.6667, 1.0, 0.4967], ["Si", 0.8333, 0.3333, 0.4967], ["Si", 0.0, 0.6667, 0.4967], ["Si", 0.0, 0.1667, 0.4967], ["C", 0.1667, 0.6667, 0.4827], ["C", 0.3333, 0.0, 0.4827], ["C", 0.1667, 0.1667, 0.4827], ["C", 0.3333, 0.5, 0.4827], ["C", 0.5, 0.8333, 0.4827], ["C", 0.5, 0.3333, 0.4827], ["C", 0.6667, 0.6667, 0.4827], ["C", 0.8333, 0.0, 0.4827], ["C", 0.6667, 0.1667, 0.4827], ["C", 0.8333, 0.5, 0.4827], ["C", 0.0, 0.8333, 0.4827], ["C", 0.0, 0.3333, 0.4827], ["Si", 0.1667, 0.6667, 0.4407], ["Si", 0.3333, 0.0, 0.4407], ["Si", 0.1667, 0.1667, 0.4407], ["Si", 0.3333, 0.5, 0.4407], ["Si", 0.5, 0.8333, 0.4407], ["Si", 0.5, 0.3333, 0.4407], ["Si", 0.6667, 0.6667, 0.4407], ["Si", 0.8333, 0.0, 0.4407], ["Si", 0.6667, 0.1667, 0.4407], ["Si", 0.8333, 0.5, 0.4407], ["Si", 0.0, 0.8333, 0.4407], ["Si", 0.0, 0.3333, 0.4407], ["C", 1.0, 0.5, 0.4269], ["C", 0.1667, 0.8333, 0.4269], ["C", 0.0, 0.0, 0.4269], ["C", 0.1667, 0.3333, 0.4269], ["C", 0.3333, 0.6667, 0.4269], ["C", 0.3333, 0.1667, 0.4269], ["C", 0.5, 0.5, 0.4269], ["C", 0.6667, 0.8333, 0.4269], ["C", 0.5, 1.0, 0.4269], ["C", 0.6667, 0.3333, 0.4269], ["C", 0.8333, 0.6667, 0.4269], ["C", 0.8333, 0.1667, 0.4269], ["Si", 1.0, 0.5, 0.3849], ["Si", 0.1667, 0.8333, 0.3849], ["Si", 0.0, 0.0, 0.3849], ["Si", 0.1667, 0.3333, 0.3849], ["Si", 0.3333, 0.6667, 0.3849], ["Si", 0.3333, 0.1667, 0.3849], ["Si", 0.5, 0.5, 0.3849], ["Si", 0.6667, 0.8333, 0.3849], ["Si", 0.5, 1.0, 0.3849], ["Si", 0.6667, 0.3333, 0.3849], ["Si", 0.8333, 0.6667, 0.3849], ["Si", 0.8333, 0.1667, 0.3849], ["C", 0.1667, 0.6667, 0.3709], ["C", 0.3333, 0.0, 0.3709], ["C", 0.1667, 0.1667, 0.3709], ["C", 0.3333, 0.5, 0.3709], ["C", 0.5, 0.8333, 0.3709], ["C", 0.5, 0.3333, 0.3709], ["C", 0.6667, 0.6667, 0.3709], ["C", 0.8333, 0.0, 0.3709], ["C", 0.6667, 0.1667, 0.3709], ["C", 0.8333, 0.5, 0.3709], ["C", 0.0, 0.8333, 0.3709], ["C", 0.0, 0.3333, 0.3709], ["H", 0.1667, 0.6667, 0.3471], ["H", 0.3333, 0.0, 0.3471], ["H", 0.1667, 0.1667, 0.3471], ["H", 0.3333, 0.5, 0.3471], ["H", 0.5, 0.8333, 0.3471], ["H", 0.5, 0.3333, 0.3471], ["H", 0.6667, 0.6667, 0.3471], ["H", 0.8333, 0.0, 0.3471], ["H", 0.6667, 0.1667, 0.3471], ["H", 0.8333, 0.5, 0.3471], ["H", 0.0, 0.8333, 0.3471], ["H", 0.0, 0.3333, 0.3471], ["Si", 0.9968, 0.5045, 0.9995], ["Si", 0.1633, 0.8381, 0.9999], ["Si", 0.0005, 0.0054, 0.9992], ["Si", 0.1659, 0.3437, 0.9996], ["Si", 0.3335, 0.6737, 0.9988], ["Si", 0.3313, 0.1713, 0.9989], ["Si", 0.5003, 0.5075, 0.0001], ["Si", 0.6642, 0.8362, 0.9981], ["Si", 0.4952, 0.0026, 0.0002], ["Si", 0.664, 0.3377, 0.0004], ["Si", 0.8332, 0.6716, 0.9995], ["Si", 0.8302, 0.1733, 0.999], ["C", 0.1648, 0.6704, 0.0131], ["C", 0.3298, 0.0046, 0.0138], ["C", 0.1666, 0.1741, 0.0126], ["C", 0.3331, 0.5069, 0.0138], ["C", 0.4987, 0.8378, 0.0136], ["C", 0.4971, 0.3369, 0.0132], ["C", 0.6675, 0.6717, 0.0139], ["C", 0.8326, 0.0053, 0.0119], ["C", 0.663, 0.1693, 0.0137], ["C", 0.8315, 0.503, 0.0139], ["C", 0.999, 0.8387, 0.014], ["C", 0.9974, 0.3381, 0.0136], ["Si", 0.1664, 0.6672, 0.0555], ["Si", 0.3326, 0.0007, 0.0558], ["Si", 0.1669, 0.1681, 0.0553], ["Si", 0.3334, 0.5016, 0.0557], ["Si", 0.4997, 0.8337, 0.0555], ["Si", 0.4993, 0.3338, 0.0556], ["Si", 0.6669, 0.6677, 0.0556], ["Si", 0.833, 0.0007, 0.0549], ["Si", 0.6661, 0.1668, 0.0557], ["Si", 0.8332, 0.5005, 0.0558], ["Si", 0.9998, 0.8343, 0.0558], ["Si", 0.9995, 0.3342, 0.0557], ["C", 0.1667, 0.5, 0.0698], ["C", 0.3333, 0.8333, 0.0698], ["C", 0.1667, 1.0, 0.0698], ["C", 0.3333, 0.3333, 0.0698], ["C", 0.5, 0.6667, 0.0698], ["C", 0.5, 0.1667, 0.0698], ["C", 0.6667, 0.5, 0.0698], ["C", 0.8333, 0.8333, 0.0698], ["C", 0.6667, 1.0, 0.0698], ["C", 0.8333, 0.3333, 0.0698], ["C", 0.0, 0.6667, 0.0698], ["C", 0.0, 0.1667, 0.0698], ["Si", 0.1667, 0.5, 0.1118], ["Si", 0.3333, 0.8333, 0.1118], ["Si", 0.1667, 1.0, 0.1118], ["Si", 0.3333, 0.3333, 0.1118], ["Si", 0.5, 0.6667, 0.1118], ["Si", 0.5, 0.1667, 0.1118], ["Si", 0.6667, 0.5, 0.1118], ["Si", 0.8333, 0.8333, 0.1118], ["Si", 0.6667, 1.0, 0.1118], ["Si", 0.8333, 0.3333, 0.1118], ["Si", 0.0, 0.6667, 0.1118], ["Si", 0.0, 0.1667, 0.1118], ["C", 0.1667, 0.6667, 0.1258], ["C", 0.3333, 0.0, 0.1258], ["C", 0.1667, 0.1667, 0.1258], ["C", 0.3333, 0.5, 0.1258], ["C", 0.5, 0.8333, 0.1258], ["C", 0.5, 0.3333, 0.1258], ["C", 0.6667, 0.6667, 0.1258], ["C", 0.8333, 0.0, 0.1258], ["C", 0.6667, 0.1667, 0.1258], ["C", 0.8333, 0.5, 0.1258], ["C", 0.0, 0.8333, 0.1258], ["C", 0.0, 0.3333, 0.1258], ["Si", 0.1667, 0.6667, 0.1677], ["Si", 0.3333, 0.0, 0.1677], ["Si", 0.1667, 0.1667, 0.1677], ["Si", 0.3333, 0.5, 0.1677], ["Si", 0.5, 0.8333, 0.1677], ["Si", 0.5, 0.3333, 0.1677], ["Si", 0.6667, 0.6667, 0.1677], ["Si", 0.8333, 0.0, 0.1677], ["Si", 0.6667, 0.1667, 0.1677], ["Si", 0.8333, 0.5, 0.1677], ["Si", 0.0, 0.8333, 0.1677], ["Si", 0.0, 0.3333, 0.1677], ["C", 1.0, 0.5, 0.1816], ["C", 0.1667, 0.8333, 0.1816], ["C", 0.0, 0.0, 0.1816], ["C", 0.1667, 0.3333, 0.1816], ["C", 0.3333, 0.6667, 0.1816], ["C", 0.3333, 0.1667, 0.1816], ["C", 0.5, 0.5, 0.1816], ["C", 0.6667, 0.8333, 0.1816], ["C", 0.5, 1.0, 0.1816], ["C", 0.6667, 0.3333, 0.1816], ["C", 0.8333, 0.6667, 0.1816], ["C", 0.8333, 0.1667, 0.1816], ["Si", 1.0, 0.5, 0.2236], ["Si", 0.1667, 0.8333, 0.2236], ["Si", 0.0, 0.0, 0.2236], ["Si", 0.1667, 0.3333, 0.2236], ["Si", 0.3333, 0.6667, 0.2236], ["Si", 0.3333, 0.1667, 0.2236], ["Si", 0.5, 0.5, 0.2236], ["Si", 0.6667, 0.8333, 0.2236], ["Si", 0.5, 1.0, 0.2236], ["Si", 0.6667, 0.3333, 0.2236], ["Si", 0.8333, 0.6667, 0.2236], ["Si", 0.8333, 0.1667, 0.2236], ["C", 0.1667, 0.6667, 0.2376], ["C", 0.3333, 0.0, 0.2376], ["C", 0.1667, 0.1667, 0.2376], ["C", 0.3333, 0.5, 0.2376], ["C", 0.5, 0.8333, 0.2376], ["C", 0.5, 0.3333, 0.2376], ["C", 0.6667, 0.6667, 0.2376], ["C", 0.8333, 0.0, 0.2376], ["C", 0.6667, 0.1667, 0.2376], ["C", 0.8333, 0.5, 0.2376], ["C", 0.0, 0.8333, 0.2376], ["C", 0.0, 0.3333, 0.2376], ["H", 0.1667, 0.6667, 0.2614], ["H", 0.3333, 0.0, 0.2614], ["H", 0.1667, 0.1667, 0.2614], ["H", 0.3333, 0.5, 0.2614], ["H", 0.5, 0.8333, 0.2614], ["H", 0.5, 0.3333, 0.2614], ["H", 0.6667, 0.6667, 0.2614], ["H", 0.8333, 0.0, 0.2614], ["H", 0.6667, 0.1667, 0.2614], ["H", 0.8333, 0.5, 0.2614], ["H", 0.0, 0.8333, 0.2614], ["H", 0.0, 0.3333, 0.2614], ["N", 0.4178, 0.4893, 0.7509], ["O", 0.4833, 0.8852, 0.9087], ["Ti", 0.3176, 0.1281, 0.7118], ["O", 0.3185, 0.5118, 0.9137], ["Ti", 0.8183, 0.3267, 0.9363], ["O", 0.0228, 0.7003, 0.6995], ["N", 0.1561, 0.3768, 0.8645], ["Ga", 0.4961, 0.2284, 0.9372], ["O", 0.664, 0.3253, 0.6443], ["O", 0.9938, 0.5474, 0.7552], ["Ti", 0.525, 0.6663, 0.9402], ["O", 0.143, 0.4881, 0.6998], ["O", 0.6649, 0.6602, 0.911], ["O", 0.8396, 0.1911, 0.6434], ["Ti", 0.1416, 0.0322, 0.9324], ["O", 0.6014, 0.6234, 0.8039], ["O", 0.4926, 0.1475, 0.7003], ["N", 0.3468, 0.0247, 0.8075], ["O", 0.1492, 0.1865, 0.9094], ["Ga", 0.2516, 0.3969, 0.7279], ["Ga", 0.5775, 0.6472, 0.734], ["O", 0.6176, 0.3552, 0.8584], ["N", 0.7734, 0.6449, 0.8632], ["N", 0.0024, 0.8516, 0.9102], ["Ti", 0.0005, 0.8201, 0.6734], ["O", 0.1723, 0.8228, 0.8521], ["Ga", 0.9465, 0.672, 0.7409], ["O", 0.9918, 0.508, 0.962], ["O", 0.3365, 0.7948, 0.6943], ["Ti", 0.6448, 0.9701, 0.7767], ["O", 0.1603, 0.8382, 0.963], ["Ti", 0.9526, 0.3115, 0.6731], ["O", 0.4814, 0.058, 0.8595], ["N", 0.962, 0.2208, 0.813], ["Ti", 0.9785, 0.1504, 0.7753], ["O", 0.4844, 0.3596, 0.9095], ["Ga", 0.9823, 0.6795, 0.9389], ["O", 0.7975, 0.1303, 0.874], ["O", 0.5456, 0.6829, 0.6954], ["Ti", 0.1809, 0.9942, 0.7849], ["N", 0.5292, 0.5184, 0.6455], ["O", 0.0222, 0.0159, 0.9628], ["N", 0.6435, 0.8182, 0.9609], ["Ti", 0.6775, 0.481, 0.8918], ["O", 0.1567, 0.6946, 0.9168], ["Ga", 0.8356, 0.9887, 0.7084], ["O", 0.3522, 0.1787, 0.6453], ["O", 0.7663, 0.6651, 0.743], ["Ti", 0.1841, 0.6576, 0.6758], ["O", 0.9855, 0.3521, 0.915], ["Ti", 0.4577, 0.2156, 0.8405], ["Ti", 0.6296, 0.6687, 0.8436], ["Ga", 0.8334, 0.8329, 0.7671], ["O", 0.8296, 0.9524, 0.7973], ["O", 0.3024, 0.0894, 0.751], ["O", 0.0157, 0.8239, 0.7701], ["Ti", 0.5178, 0.8601, 0.6747], ["O", 0.0011, 0.0896, 0.8567], ["O", 0.0194, 0.9906, 0.6435], ["Ga", 0.985, 0.4099, 0.7323], ["O", 0.6464, 0.0236, 0.8156], ["O", 0.6512, 0.8312, 0.6446], ["Ti", 0.1811, 0.5097, 0.9374], ["O", 0.8411, 0.8289, 0.6894], ["O", 0.5138, 0.0012, 0.7577], ["O", 0.4964, 0.514, 0.964], ["N", 0.1738, 0.3191, 0.6464], ["O", 0.6603, 0.3362, 0.9637], ["Ga", 0.3283, 0.3647, 0.8901], ["O", 0.6408, 0.815, 0.7561], ["Ga", 0.5171, 0.1609, 0.6599], ["O", 0.8316, 0.5077, 0.9146], ["Ti", 0.8198, 0.0565, 0.8343], ["O", 0.4851, 0.3076, 0.801], ["O", 0.7253, 0.8559, 0.8592], ["O", 0.3808, 0.7349, 0.8324], ["O", 0.1412, 0.8013, 0.6463], ["O", 0.8258, 0.199, 0.963], ["Ga", 0.1543, 0.838, 0.8903], ["O", 0.8406, 0.6879, 0.645], ["Ga", 0.6722, 0.6865, 0.6657], ["O", 0.6587, 0.9861, 0.7012], ["Ga", 0.2974, 0.5512, 0.8452], ["N", 0.5061, 0.9888, 0.6466], ["O", 0.3305, 0.1681, 0.9612], ["Ti", 0.1327, 0.2326, 0.83], ["N", 0.1366, 0.1354, 0.7929], ["Ti", 0.3462, 0.8535, 0.9378], ["O", 0.153, 0.9981, 0.692], ["O", 0.9328, 0.9983, 0.7428], ["Ga", 0.4789, 0.1481, 0.7765], ["Ga", 0.3643, 0.3942, 0.6638], ["O", 0.3137, 0.2368, 0.8552], ["O", 0.3267, 0.6734, 0.6461], ["Ti", 0.4431, 0.4558, 0.7909], ["Ti", 0.6697, 0.1709, 0.7281], ["O", 0.0802, 0.3179, 0.7488], ["O", 0.4723, 0.9966, 0.9638], ["N", 0.2947, 0.2888, 0.6996], ["N", 0.3304, 0.6802, 0.9595], ["Ti", 0.605, 0.0621, 0.8893], ["O", 0.4599, 0.5406, 0.8618], ["N", 0.6404, 0.2094, 0.9144], ["O", 0.022, 0.4967, 0.6467], ["N", 0.8321, 0.306, 0.7047], ["Ti", 0.0174, 0.2344, 0.8877], ["Ti", 0.1169, 0.1511, 0.6714], ["O", 0.7885, 0.1318, 0.7566], ["O", 0.1652, 0.3715, 0.9637], ["O", 0.8445, 0.6737, 0.9639], ["O", 0.2946, 0.9962, 0.9157], ["Ti", 0.8179, 0.7942, 0.8896], ["Ga", 0.3495, 0.8884, 0.8356], ["O", 0.2844, 0.4317, 0.8115], ["O", 0.6264, 0.2772, 0.7515], ["N", 0.9759, 0.1592, 0.6901]]}, "structure_after_r2scan": {"lattice_angstrom": [[9.228, 5.328, 0.0], [-9.228, 5.328, 0.0], [0.0, 0.0, 45.037]], "sites_fractional": [["Si", 0.004, 0.498, 0.6096], ["Si", 0.1642, 0.8273, 0.6089], ["Si", 0.0032, 0.9971, 0.6078], ["Si", 0.1712, 0.3345, 0.6099], ["Si", 0.3342, 0.6659, 0.609], ["Si", 0.3363, 0.1658, 0.6087], ["Si", 0.505, 0.4993, 0.6087], ["Si", 0.6644, 0.8316, 0.6084], ["Si", 0.5019, 0.9962, 0.6078], ["Si", 0.6686, 0.3331, 0.6085], ["Si", 0.8357, 0.6673, 0.6079], ["Si", 0.8348, 0.1691, 0.608], ["C", 0.168, 0.6646, 0.5948], ["C", 0.3324, 0.9963, 0.5955], ["C", 0.169, 0.1665, 0.5952], ["C", 0.3361, 0.5003, 0.5954], ["C", 0.4998, 0.8305, 0.5941], ["C", 0.5014, 0.3317, 0.5941], ["C", 0.6697, 0.6678, 0.5944], ["C", 0.8344, 0.999, 0.5959], ["C", 0.6673, 0.1655, 0.594], ["C", 0.8369, 0.5001, 0.5957], ["C", 0.0019, 0.8316, 0.594], ["C", 0.0039, 0.3334, 0.5947], ["Si", 0.1668, 0.6661, 0.5528], ["Si", 0.3328, 0.9992, 0.5529], ["Si", 0.1674, 0.1671, 0.5529], ["Si", 0.3334, 0.4999, 0.5531], ["Si", 0.4997, 0.8325, 0.5524], ["Si", 0.4999, 0.3328, 0.5526], ["Si", 0.667, 0.6669, 0.5526], ["Si", 0.8333, 0.9996, 0.553], ["Si", 0.6665, 0.1665, 0.5525], ["Si", 0.834, 0.4998, 0.553], ["Si", 0.0004, 0.8329, 0.5523], ["Si", 0.0011, 0.3337, 0.5528], ["C", 0.1667, 0.5, 0.5387], ["C", 0.3333, 0.8333, 0.5387], ["C", 0.1667, 1.0, 0.5387], ["C", 0.3333, 0.3333, 0.5387], ["C", 0.5, 0.6667, 0.5387], ["C", 0.5, 0.1667, 0.5387], ["C", 0.6667, 0.5, 0.5387], ["C", 0.8333, 0.8333, 0.5387], ["C", 0.6667, 1.0, 0.5387], ["C", 0.8333, 0.3333, 0.5387], ["C", 0.0, 0.6667, 0.5387], ["C", 0.0, 0.1667, 0.5387], ["Si", 0.1667, 0.5, 0.4967], ["Si", 0.3333, 0.8333, 0.4967], ["Si", 0.1667, 1.0, 0.4967], ["Si", 0.3333, 0.3333, 0.4967], ["Si", 0.5, 0.6667, 0.4967], ["Si", 0.5, 0.1667, 0.4967], ["Si", 0.6667, 0.5, 0.4967], ["Si", 0.8333, 0.8333, 0.4967], ["Si", 0.6667, 1.0, 0.4967], ["Si", 0.8333, 0.3333, 0.4967], ["Si", 0.0, 0.6667, 0.4967], ["Si", 0.0, 0.1667, 0.4967], ["C", 0.1667, 0.6667, 0.4827], ["C", 0.3333, 0.0, 0.4827], ["C", 0.1667, 0.1667, 0.4827], ["C", 0.3333, 0.5, 0.4827], ["C", 0.5, 0.8333, 0.4827], ["C", 0.5, 0.3333, 0.4827], ["C", 0.6667, 0.6667, 0.4827], ["C", 0.8333, 0.0, 0.4827], ["C", 0.6667, 0.1667, 0.4827], ["C", 0.8333, 0.5, 0.4827], ["C", 0.0, 0.8333, 0.4827], ["C", 0.0, 0.3333, 0.4827], ["Si", 0.1667, 0.6667, 0.4407], ["Si", 0.3333, 0.0, 0.4407], ["Si", 0.1667, 0.1667, 0.4407], ["Si", 0.3333, 0.5, 0.4407], ["Si", 0.5, 0.8333, 0.4407], ["Si", 0.5, 0.3333, 0.4407], ["Si", 0.6667, 0.6667, 0.4407], ["Si", 0.8333, 0.0, 0.4407], ["Si", 0.6667, 0.1667, 0.4407], ["Si", 0.8333, 0.5, 0.4407], ["Si", 0.0, 0.8333, 0.4407], ["Si", 0.0, 0.3333, 0.4407], ["C", 1.0, 0.5, 0.4269], ["C", 0.1667, 0.8333, 0.4269], ["C", 0.0, 0.0, 0.4269], ["C", 0.1667, 0.3333, 0.4269], ["C", 0.3333, 0.6667, 0.4269], ["C", 0.3333, 0.1667, 0.4269], ["C", 0.5, 0.5, 0.4269], ["C", 0.6667, 0.8333, 0.4269], ["C", 0.5, 1.0, 0.4269], ["C", 0.6667, 0.3333, 0.4269], ["C", 0.8333, 0.6667, 0.4269], ["C", 0.8333, 0.1667, 0.4269], ["Si", 1.0, 0.5, 0.3849], ["Si", 0.1667, 0.8333, 0.3849], ["Si", 0.0, 0.0, 0.3849], ["Si", 0.1667, 0.3333, 0.3849], ["Si", 0.3333, 0.6667, 0.3849], ["Si", 0.3333, 0.1667, 0.3849], ["Si", 0.5, 0.5, 0.3849], ["Si", 0.6667, 0.8333, 0.3849], ["Si", 0.5, 1.0, 0.3849], ["Si", 0.6667, 0.3333, 0.3849], ["Si", 0.8333, 0.6667, 0.3849], ["Si", 0.8333, 0.1667, 0.3849], ["C", 0.1667, 0.6667, 0.3709], ["C", 0.3333, 0.0, 0.3709], ["C", 0.1667, 0.1667, 0.3709], ["C", 0.3333, 0.5, 0.3709], ["C", 0.5, 0.8333, 0.3709], ["C", 0.5, 0.3333, 0.3709], ["C", 0.6667, 0.6667, 0.3709], ["C", 0.8333, 0.0, 0.3709], ["C", 0.6667, 0.1667, 0.3709], ["C", 0.8333, 0.5, 0.3709], ["C", 0.0, 0.8333, 0.3709], ["C", 0.0, 0.3333, 0.3709], ["H", 0.1667, 0.6667, 0.3471], ["H", 0.3333, 0.0, 0.3471], ["H", 0.1667, 0.1667, 0.3471], ["H", 0.3333, 0.5, 0.3471], ["H", 0.5, 0.8333, 0.3471], ["H", 0.5, 0.3333, 0.3471], ["H", 0.6667, 0.6667, 0.3471], ["H", 0.8333, 0.0, 0.3471], ["H", 0.6667, 0.1667, 0.3471], ["H", 0.8333, 0.5, 0.3471], ["H", 0.0, 0.8333, 0.3471], ["H", 0.0, 0.3333, 0.3471], ["Si", 0.9962, 0.4997, 0.9999], ["Si", 0.1633, 0.8339, 0.0004], ["Si", 0.9999, 0.0006, 0.9999], ["Si", 0.1652, 0.339, 0.0003], ["Si", 0.3328, 0.6683, 0.9995], ["Si", 0.3304, 0.1664, 0.9993], ["Si", 0.4997, 0.5032, 0.0005], ["Si", 0.6641, 0.8319, 0.9985], ["Si", 0.4949, 0.9989, 0.0006], ["Si", 0.6633, 0.3325, 0.0002], ["Si", 0.8328, 0.6671, 0.9998], ["Si", 0.8304, 0.1691, 0.9998], ["C", 0.1643, 0.6666, 0.0133], ["C", 0.3297, 0.0008, 0.0142], ["C", 0.166, 0.1701, 0.0129], ["C", 0.3327, 0.5025, 0.0142], ["C", 0.4984, 0.8344, 0.0137], ["C", 0.497, 0.3332, 0.0131], ["C", 0.6672, 0.6678, 0.0141], ["C", 0.8324, 0.0014, 0.0122], ["C", 0.6628, 0.1655, 0.0139], ["C", 0.8305, 0.4985, 0.0139], ["C", 0.9986, 0.8347, 0.0143], ["C", 0.9974, 0.3344, 0.0141], ["Si", 0.1663, 0.6664, 0.0556], ["Si", 0.3325, 0.0001, 0.0559], ["Si", 0.1668, 0.1674, 0.0555], ["Si", 0.3333, 0.5009, 0.0559], ["Si", 0.4996, 0.8331, 0.0556], ["Si", 0.4994, 0.3331, 0.0556], ["Si", 0.667, 0.667, 0.0556], ["Si", 0.833, 0.9999, 0.0552], ["Si", 0.6659, 0.1662, 0.0558], ["Si", 0.8327, 0.4994, 0.0557], ["Si", 0.9996, 0.8335, 0.0559], ["Si", 0.9994, 0.3336, 0.0559], ["C", 0.1667, 0.5, 0.0698], ["C", 0.3333, 0.8333, 0.0698], ["C", 0.1667, 1.0, 0.0698], ["C", 0.3333, 0.3333, 0.0698], ["C", 0.5, 0.6667, 0.0698], ["C", 0.5, 0.1667, 0.0698], ["C", 0.6667, 0.5, 0.0698], ["C", 0.8333, 0.8333, 0.0698], ["C", 0.6667, 1.0, 0.0698], ["C", 0.8333, 0.3333, 0.0698], ["C", 0.0, 0.6667, 0.0698], ["C", 0.0, 0.1667, 0.0698], ["Si", 0.1667, 0.5, 0.1118], ["Si", 0.3333, 0.8333, 0.1118], ["Si", 0.1667, 1.0, 0.1118], ["Si", 0.3333, 0.3333, 0.1118], ["Si", 0.5, 0.6667, 0.1118], ["Si", 0.5, 0.1667, 0.1118], ["Si", 0.6667, 0.5, 0.1118], ["Si", 0.8333, 0.8333, 0.1118], ["Si", 0.6667, 1.0, 0.1118], ["Si", 0.8333, 0.3333, 0.1118], ["Si", 0.0, 0.6667, 0.1118], ["Si", 0.0, 0.1667, 0.1118], ["C", 0.1667, 0.6667, 0.1258], ["C", 0.3333, 0.0, 0.1258], ["C", 0.1667, 0.1667, 0.1258], ["C", 0.3333, 0.5, 0.1258], ["C", 0.5, 0.8333, 0.1258], ["C", 0.5, 0.3333, 0.1258], ["C", 0.6667, 0.6667, 0.1258], ["C", 0.8333, 0.0, 0.1258], ["C", 0.6667, 0.1667, 0.1258], ["C", 0.8333, 0.5, 0.1258], ["C", 0.0, 0.8333, 0.1258], ["C", 0.0, 0.3333, 0.1258], ["Si", 0.1667, 0.6667, 0.1677], ["Si", 0.3333, 0.0, 0.1677], ["Si", 0.1667, 0.1667, 0.1677], ["Si", 0.3333, 0.5, 0.1677], ["Si", 0.5, 0.8333, 0.1677], ["Si", 0.5, 0.3333, 0.1677], ["Si", 0.6667, 0.6667, 0.1677], ["Si", 0.8333, 0.0, 0.1677], ["Si", 0.6667, 0.1667, 0.1677], ["Si", 0.8333, 0.5, 0.1677], ["Si", 0.0, 0.8333, 0.1677], ["Si", 0.0, 0.3333, 0.1677], ["C", 1.0, 0.5, 0.1816], ["C", 0.1667, 0.8333, 0.1816], ["C", 0.0, 0.0, 0.1816], ["C", 0.1667, 0.3333, 0.1816], ["C", 0.3333, 0.6667, 0.1816], ["C", 0.3333, 0.1667, 0.1816], ["C", 0.5, 0.5, 0.1816], ["C", 0.6667, 0.8333, 0.1816], ["C", 0.5, 1.0, 0.1816], ["C", 0.6667, 0.3333, 0.1816], ["C", 0.8333, 0.6667, 0.1816], ["C", 0.8333, 0.1667, 0.1816], ["Si", 1.0, 0.5, 0.2236], ["Si", 0.1667, 0.8333, 0.2236], ["Si", 0.0, 0.0, 0.2236], ["Si", 0.1667, 0.3333, 0.2236], ["Si", 0.3333, 0.6667, 0.2236], ["Si", 0.3333, 0.1667, 0.2236], ["Si", 0.5, 0.5, 0.2236], ["Si", 0.6667, 0.8333, 0.2236], ["Si", 0.5, 1.0, 0.2236], ["Si", 0.6667, 0.3333, 0.2236], ["Si", 0.8333, 0.6667, 0.2236], ["Si", 0.8333, 0.1667, 0.2236], ["C", 0.1667, 0.6667, 0.2376], ["C", 0.3333, 0.0, 0.2376], ["C", 0.1667, 0.1667, 0.2376], ["C", 0.3333, 0.5, 0.2376], ["C", 0.5, 0.8333, 0.2376], ["C", 0.5, 0.3333, 0.2376], ["C", 0.6667, 0.6667, 0.2376], ["C", 0.8333, 0.0, 0.2376], ["C", 0.6667, 0.1667, 0.2376], ["C", 0.8333, 0.5, 0.2376], ["C", 0.0, 0.8333, 0.2376], ["C", 0.0, 0.3333, 0.2376], ["H", 0.1667, 0.6667, 0.2614], ["H", 0.3333, 0.0, 0.2614], ["H", 0.1667, 0.1667, 0.2614], ["H", 0.3333, 0.5, 0.2614], ["H", 0.5, 0.8333, 0.2614], ["H", 0.5, 0.3333, 0.2614], ["H", 0.6667, 0.6667, 0.2614], ["H", 0.8333, 0.0, 0.2614], ["H", 0.6667, 0.1667, 0.2614], ["H", 0.8333, 0.5, 0.2614], ["H", 0.0, 0.8333, 0.2614], ["H", 0.0, 0.3333, 0.2614], ["N", 0.4316, 0.4588, 0.7554], ["O", 0.486, 0.8683, 0.9099], ["Ti", 0.3209, 0.1175, 0.7108], ["O", 0.3162, 0.4952, 0.9139], ["Ti", 0.8167, 0.3124, 0.9365], ["O", 0.0229, 0.6968, 0.6985], ["N", 0.1571, 0.3575, 0.865], ["Ga", 0.4907, 0.1979, 0.9376], ["O", 0.666, 0.3268, 0.6445], ["O", 0.0043, 0.5399, 0.7548], ["Ti", 0.5258, 0.6617, 0.9406], ["O", 0.1306, 0.4911, 0.6973], ["O", 0.665, 0.6448, 0.9126], ["O", 0.8409, 0.1881, 0.6439], ["Ti", 0.1424, 0.0202, 0.9342], ["O", 0.6157, 0.604, 0.806], ["O", 0.4968, 0.1394, 0.7], ["N", 0.3384, 0.9978, 0.8068], ["O", 0.1451, 0.1697, 0.9104], ["Ga", 0.2613, 0.3488, 0.7362], ["Ga", 0.5784, 0.6156, 0.7348], ["O", 0.6114, 0.3338, 0.8607], ["N", 0.7767, 0.626, 0.8653], ["N", 0.0053, 0.8363, 0.9116], ["Ti", 0.999, 0.8197, 0.6723], ["O", 0.1709, 0.8029, 0.8532], ["Ga", 0.9502, 0.6578, 0.7395], ["O", 0.9921, 0.5002, 0.9623], ["O", 0.3336, 0.7945, 0.6934], ["Ti", 0.6386, 0.943, 0.7763], ["O", 0.1615, 0.8321, 0.9635], ["Ti", 0.9629, 0.3077, 0.6724], ["O", 0.4767, 0.0342, 0.8598], ["N", 0.9595, 0.2007, 0.8133], ["Ti", 0.9739, 0.1306, 0.7754], ["O", 0.4816, 0.3392, 0.9115], ["Ga", 0.983, 0.6679, 0.9401], ["O", 0.7959, 0.1097, 0.874], ["O", 0.5171, 0.6193, 0.6965], ["Ti", 0.181, 0.9782, 0.7832], ["N", 0.5236, 0.5086, 0.6459], ["O", 0.0209, 0.0066, 0.9634], ["N", 0.6451, 0.8122, 0.9612], ["Ti", 0.6721, 0.4631, 0.894], ["O", 0.1603, 0.6838, 0.9179], ["Ga", 0.8371, 0.982, 0.7069], ["O", 0.3442, 0.1649, 0.6457], ["O", 0.7684, 0.6441, 0.7426], ["Ti", 0.1744, 0.6562, 0.6752], ["O", 0.9856, 0.3366, 0.9151], ["Ti", 0.4575, 0.194, 0.8424], ["Ti", 0.6355, 0.6515, 0.8454], ["Ga", 0.8334, 0.8156, 0.7657], ["O", 0.8323, 0.9325, 0.7973], ["O", 0.3061, 0.0834, 0.7504], ["O", 0.016, 0.8095, 0.7692], ["Ti", 0.5069, 0.8605, 0.6717], ["O", 0.0029, 0.0725, 0.857], ["O", 0.0199, 0.9886, 0.6442], ["Ga", 0.9999, 0.4056, 0.7313], ["O", 0.644, 0.9953, 0.8159], ["O", 0.6439, 0.8227, 0.6455], ["Ti", 0.1804, 0.498, 0.9373], ["O", 0.8297, 0.8145, 0.6894], ["O", 0.5058, 0.9724, 0.7589], ["O", 0.4947, 0.5106, 0.9645], ["N", 0.1786, 0.3335, 0.649], ["O", 0.6568, 0.3213, 0.9635], ["Ga", 0.3263, 0.3435, 0.8916], ["O", 0.637, 0.7864, 0.7561], ["Ga", 0.5152, 0.1657, 0.6594], ["O", 0.8282, 0.4915, 0.9159], ["Ti", 0.8177, 0.0324, 0.8341], ["O", 0.4913, 0.2818, 0.803], ["O", 0.7313, 0.8394, 0.8608], ["O", 0.3832, 0.716, 0.8347], ["O", 0.1376, 0.7999, 0.6459], ["O", 0.8272, 0.1903, 0.9637], ["Ga", 0.1577, 0.8268, 0.891], ["O", 0.8401, 0.6855, 0.6448], ["Ga", 0.6677, 0.6748, 0.6652], ["O", 0.6536, 0.9684, 0.701], ["Ga", 0.3012, 0.5314, 0.8463], ["N", 0.5057, 0.9936, 0.6462], ["O", 0.3263, 0.1554, 0.9618], ["Ti", 0.1321, 0.2127, 0.8302], ["N", 0.137, 0.119, 0.7927], ["Ti", 0.3477, 0.8407, 0.9385], ["O", 0.1518, 0.9913, 0.6921], ["O", 0.9299, 0.9834, 0.7422], ["Ga", 0.4782, 0.1236, 0.7768], ["Ga", 0.3713, 0.4409, 0.6713], ["O", 0.313, 0.2154, 0.857], ["O", 0.3332, 0.6783, 0.6462], ["Ti", 0.4565, 0.4346, 0.795], ["Ti", 0.675, 0.1546, 0.7269], ["O", 0.0848, 0.3054, 0.75], ["O", 0.4721, 0.9921, 0.964], ["N", 0.3023, 0.2824, 0.7009], ["N", 0.331, 0.6708, 0.9601], ["Ti", 0.6048, 0.0419, 0.8891], ["O", 0.466, 0.5221, 0.8633], ["N", 0.6416, 0.1885, 0.9147], ["O", 0.0217, 0.4967, 0.6462], ["N", 0.8398, 0.2906, 0.7062], ["Ti", 0.0155, 0.2173, 0.888], ["Ti", 0.1325, 0.1574, 0.6698], ["O", 0.7839, 0.108, 0.7574], ["O", 0.164, 0.364, 0.9642], ["O", 0.8451, 0.667, 0.9643], ["O", 0.2994, 0.9874, 0.9165], ["Ti", 0.8199, 0.7767, 0.8913], ["Ga", 0.3436, 0.8647, 0.835], ["O", 0.2923, 0.4102, 0.8135], ["O", 0.627, 0.2515, 0.7523], ["N", 0.9854, 0.1521, 0.6896]]}, "definitions": "The barrier for holes is the channel's valence edge less the insulator's, and that for electrons is the insulator's conduction edge less the channel's. By our own rule, the glass's valence edge passes over one filled level for every 20 anions, which in oxides usually puts it 0.2 to 0.7 eV under the highest, and with nitrogen can put it further. Its conduction edge passes over up to as many empty levels that are spread over fewer than ten atoms.", "run_times": ["r²SCAN and HSE06 on the channel's crystal (8 atoms): 8 s on 16 vCPUs (Intel Xeon).", "melt, quench and vibrations of the glass with PET-MAD, 6 runs (113 atoms): 3,117 to 3,287 s each on 4 vCPUs (AMD EPYC).", "r²SCAN relaxation of the glass in the DFT code, 6 runs (113 atoms): 217 to 838 s each on 16 vCPUs (AMD EPYC, Intel Xeon).", "levels of the glass in the DFT code, once with HSE06 and twice with dielectric-dependent PBE0, 6 runs (113 atoms): 338 to 875 s each on 16 vCPUs (AMD EPYC, Intel Xeon).", "melt and quench of the insulator on the channel with PET-MAD, 10 runs (284 atoms): 947 to 1,923 s each on 16 vCPUs (AMD EPYC).", "r²SCAN relaxation of the stack in the DFT code, 10 runs (380 atoms): 244 to 618 s each on 16 vCPUs (Intel Xeon)."]}